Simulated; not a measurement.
{"material": "PdAl", "structure_type": "B20", "space_group": "P2_13 (198)", "method": "Plane-wave PAW DFT, on a perfect, fully ordered crystal. r²SCAN, PBEsol and RPBE each relaxed it at 0 K within its space group, and searched its primitive cell for a lower electronic or magnetic state. Each keeps its own lattice. The main method is r²SCAN, whose lattice and moments any further method takes, with no such search. Spin–orbit coupling is left out unless it's named. The linearised Boltzmann equation was solved with harmonic phonons and their couplings from density-functional perturbation theory. It leaves out thermal expansion, anharmonicity, defects, and scattering by other electrons or by spins. A mean resistivity is that of the mean conductivity. A mean free path is the Fermi surface's ρλ over the resistivity, unless it's weighted by the current.", "lab_check": "This method missed its lab check. At room temperature the main method differed from the measured phonon-limited resistivities of 10 compounds by a factor of 1.6 on average (7 too low). Studies of one compound can differ by 70%. It differed from 16 less certain values, most of which include defects' resistance, by a factor of 1.9 on average (15 too low).", "conventional_cell_by_method": {"r²SCAN": {"a_A": 4.8655}, "PBEsol": {"a_A": 4.8504}, "RPBE": {"a_A": 4.9404}}, "primitive_cell_in_r²SCAN": {"vectors_A": [[4.8655, 0.0, 0.0], [0.0, 4.8655, 0.0], [0.0, 0.0, 4.8655]], "fractional_sites": [["Al", 0.8446, 0.8446, 0.8446], ["Al", 0.6554, 0.1554, 0.3446], ["Al", 0.3446, 0.6554, 0.1554], ["Al", 0.1554, 0.3446, 0.6554], ["Pd", 0.1478, 0.1478, 0.1478], ["Pd", 0.3522, 0.8522, 0.6478], ["Pd", 0.6478, 0.3522, 0.8522], ["Pd", 0.8522, 0.6478, 0.3522]]}, "by_method": {"r²SCAN": {"resistivity_uohm_cm": {"295 K": 13.1, "373 K": 17.0, "673 K": 31.4}, "at_295_K": {"mean_free_path_nm": 14.0, "current_weighted_mean_free_path_nm": 15.8}, "on_the_0_K_Fermi_surface": {"electron_phonon_coupling": 0.21, "transport_coupling": 0.213, "log_mean_phonon_meV": 20.9, "squared_plasma_energy_eV2": 17.9}}, "PBEsol": {"resistivity_uohm_cm": {"295 K": 13.4, "373 K": 17.4, "673 K": 32.1}, "at_295_K": {"mean_free_path_nm": 14.0, "current_weighted_mean_free_path_nm": 15.7}, "on_the_0_K_Fermi_surface": {"electron_phonon_coupling": 0.195, "transport_coupling": 0.199, "log_mean_phonon_meV": 20.7, "squared_plasma_energy_eV2": 16.3}}, "RPBE": {"resistivity_uohm_cm": {"295 K": 13.8, "373 K": 17.9, "673 K": 32.6}, "at_295_K": {"mean_free_path_nm": 12.9, "current_weighted_mean_free_path_nm": 14.5}, "on_the_0_K_Fermi_surface": {"electron_phonon_coupling": 0.217, "transport_coupling": 0.22, "log_mean_phonon_meV": 19.6, "squared_plasma_energy_eV2": 17.6}}, "r²SCAN with spin–orbit coupling": {"resistivity_uohm_cm": {"295 K": 13.4, "373 K": 17.5, "673 K": 32.3}, "at_295_K": {"mean_free_path_nm": 13.9, "current_weighted_mean_free_path_nm": 15.7}, "on_the_0_K_Fermi_surface": {"electron_phonon_coupling": 0.208, "transport_coupling": 0.211, "log_mean_phonon_meV": 20.9, "squared_plasma_energy_eV2": 17.3}}}, "mean_resistivity_at_295_K": {"range_across_methods_as_percent_of_their_mean": 5.4, "over_copper's_in_the_same_functional": {"r²SCAN": 7.89, "PBEsol": 8.27, "RPBE": 7.41, "r²SCAN with spin–orbit coupling": 8.06}}, "convergence_in_r²SCAN_at_295_K": {"meshes": {"electrons": [12, 12, 12], "phonons": [3, 3, 3], "scattering": [12, 12, 12]}, "compared_with": {"electrons": [20, 20, 20], "phonons": [5, 5, 5], "scattering": [18, 18, 18]}, "largest_change_of_the_resistivity_along_an_axis_percent": 0.3}, "run_times": ["r²SCAN relaxation of the crystal, with a search for lower electronic states, in the DFT code (8 atoms): 63 s on 16 vCPUs (AMD EPYC).", "PBEsol relaxation of the crystal, with a search for lower electronic states, in the DFT code (8 atoms): 36 s on 32 vCPUs (AMD EPYC).", "RPBE relaxation of the crystal, with a search for lower electronic states, in the DFT code (8 atoms): 41 s on 32 vCPUs (AMD EPYC).", "r²SCAN phonons and phonon-limited resistivity, in the DFT code, 3 runs (8 atoms): 1,100 to 4,990 s each on 32 vCPUs (AMD EPYC, Intel Xeon).", "PBEsol phonons and phonon-limited resistivity, in the DFT code, 2 runs (8 atoms): 606 to 948 s each on 32 vCPUs (AMD EPYC).", "RPBE phonons and phonon-limited resistivity, in the DFT code, 2 runs (8 atoms): 720 to 1,143 s each on 32 vCPUs (AMD EPYC).", "r²SCAN with spin–orbit coupling phonons and phonon-limited resistivity, in the DFT code, 2 runs (8 atoms): 6,692 to 9,926 s each on 32 vCPUs (AMD EPYC)."]}